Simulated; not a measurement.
{"step": "CH2OH* → CH2* + OH*", "face": "γ-TiAl(110)", "about": "Part of a network of reactions for the thermal atomic layer deposition of TiAl on itself. The slab was cut from the crystal at rev-vdW-DF2's lattice (a = 2.808, c = 4.064 Å), and is 8.4 Å thick, with its lowest 57% of atoms held and Al outermost. Its indices are those of the usual four-atom cell, whose a is √2 times that one. In rev-vdW-DF2 it had the lowest surface energy, by only 1 to 3%, of 8 endings of 5 low-index faces that aren't polar, each in its smallest cell, at chemical potentials midway between those of the film's equilibria with its two neighbouring solids. In rev-vdW-DF2's tests of this slab with Cl, CO and an adatom, a finer k-mesh than the energies' moved an energy of adsorption by up to 0.02 eV (1.3%), a wider cell (where the site was the same) by 0.02 eV (1.4%), and more held layers by 0.09 eV (6.0%), where the percentages are of those energies' mean size. The film is taken to be this form of the crystal, though it may grow in another, or be amorphous. The clean slab has no moment in rev-vdW-DF2, but r²SCAN+rVV10 has a magnetic state that is 5 meV an atom lower, which isn't used.", "method": "Plane-wave PAW DFT in our DFT code. rev-vdW-DF2 made the structures and vibrations, from starts that learned potentials proposed, and r²SCAN+rVV10, optB88-vdW and RPBE are single points on those structures. optB88-vdW is close kin to rev-vdW-DF2, so their agreement shows little, and RPBE has no dispersion, so it binds large fragments too weakly. A star marks what is adsorbed. Each fragment is alone in its cell on a clean face, where a film that grows is crowded and rough. Energies are electronic, with no zero-point energy unless they say so. The slab is Al48Ti36, with its lowest 48 atoms held, in a cell of 1.37 nm² by 25 Å, with a dipole correction. Its k-mesh is 2×2 shifted for structures and 3×3 for energies, which are extrapolated from a Gaussian smearing of 0.2 eV. Each energy had a search for lower electronic states. rev-vdW-DF2's also tested for a magnet, and the other methods have spin only where it found one. Wavenumbers are with the slab held still, so by the reduced mass the stretch of a bond to one of its atoms is too low, by up to about half where that atom is much the lighter. Reactants and products are each at their lowest found, and apart, from runs that aren't among those timed here. Atoms count as bonded within 1.22 times the sum of their covalent radii plus 0.1 Å, and hollows of different stacking aren't told apart.", "search": "The learned potential PET-MAD began 18 scans and 40 guesses with the bonds half made, and refined the lowest, which it also tried at 24 other places. Another learned potential climbed from 32 copies of the lowest tops. DFT tried 3 of the lowest paths, and a lower one may exist. Moves between sites and conformers are taken to be faster than the step. One calculator jumped between all these structures, which is the likely cause of any warning on its trajectory's energy.", "known_errors": ["Against 15 barriers of small molecules on Ru, Rh, Ir and NiAl, derived from measurements (three are those of functionals that match molecular beams, one of them RPBE), the mean absolute error was 0.41 eV (46% of the mean size) in rev-vdW-DF2, 0.50 (55%) in r²SCAN+rVV10, 0.35 (39%) in optB88-vdW and 0.16 (18%) in RPBE. On average rev-vdW-DF2 put the 7 from the gas 0.56 eV (77%) too low, the 5 splittings on the surface 0.29 eV (31%) too low and the 3 recombinations 0.28 eV (22%) too high. In rev-vdW-DF2, 29 differences between them of over 0.2 eV (0.87 on average) were 58% off, and 86% had the right sign. So rev-vdW-DF2 missed our pass mark (0.2 eV and 25%, with differences under 50% off and 85% right in sign). RPBE met it. Trends between faces are barely tested. No measured case had a halogen, a precursor or a large ligand, or was on Mo or a silicide.", "A random 162 steps were searched again on PET-MAD alone, about three times as hard and from another seed. In rev-vdW-DF2 its top was over 0.1 eV lower (about 14% of a typical barrier) in 24, and that much higher in 11. Only 10 of the lower ones were converged saddles that lead to the products, and those were at most 0.5 eV lower.", "As a test of the program alone, VASP made r²SCAN+rVV10 single points on the same structures for 1099 steps of smaller fragments without spin. Its barriers differed from our DFT code's by a mean 0.004 eV (0.6% of their mean size), and by at most 0.03."], "outcome": "The top is a saddle that was converged on DFT's forces, with a negative curvature along its mode. DFT relaxations from its two sides gave the structures before and after it. Those could stop at 0.05 eV/Å, so either may be a shelf and no true minimum.", "top_above_the_reactants_eV": {"rev-vdW-DF2": 0.43, "r²SCAN+rVV10": 0.46, "optB88-vdW": 0.47, "RPBE": 0.64, "range": "0.21 eV, 42% of their mean size (0.04 eV without RPBE)"}, "reaction_energy_eV": {"rev-vdW-DF2": -1.86, "r²SCAN+rVV10": -1.96, "optB88-vdW": -1.83, "RPBE": -1.51, "range": "0.45 eV, 25% of their mean size (0.13 eV without RPBE)", "signs": "agree"}, "rates": {"about": "By transition-state theory, at kT/h over the highest in free energy of the top and the two sides, with no tunnelling, diffusion or count of equivalent paths. Where two fragments meet, a constant is per site, and is to be multiplied by both coverages. The adsorbate's atoms vibrate harmonically on a rigid slab, with imaginary modes and those under 50 cm⁻¹ raised to that, which understates the entropy of what is loosely bound.", "°C": [200, 300, 400], "forward": {"rev-vdW-DF2_zero_point_change_to_the_top_eV": -0.09, "rev-vdW-DF2_prefactor_over_the_top_at_300_°C_per_s": "3.3e+12", "log10_rate_constant_per_s": {"rev-vdW-DF2": [8.8, 9.5, 10.0], "r²SCAN+rVV10": [8.6, 9.3, 9.9], "optB88-vdW": [8.5, 9.2, 9.8], "RPBE": [6.7, 7.7, 8.5], "range": [2.1, 1.8, 1.5], "range_without_RPBE": [0.3, 0.3, 0.2]}}, "backward": {"rev-vdW-DF2_zero_point_change_to_the_top_eV": 0.02, "rev-vdW-DF2_prefactor_over_the_top_at_300_°C_per_s": "8.2e+12", "log10_rate_constant_per_s": {"rev-vdW-DF2": [-11.7, -7.4, -4.4], "r²SCAN+rVV10": [-13.1, -8.5, -5.3], "optB88-vdW": [-11.8, -7.5, -4.4], "RPBE": [-10.2, -6.1, -3.3], "range": [2.9, 2.4, 2.0], "range_without_RPBE": [1.4, 1.1, 0.9]}}}, "in_rev-vdW-DF2": {"apart": {"CH2OH*": "C to 1 Al; O to 1 Al", "CH2*": "C to 2 Al and 2 Ti; H to 1 Ti", "OH*": "O to 2 Al"}, "along_the_path": {"before": {"eV_against_the_top_on_the_structures_mesh": -0.45, "parting_C1–O4_Å": 1.51, "bonded": "C to 1 Al; O to 1 Al"}, "top": {"eV_against_the_top_on_the_structures_mesh": 0.0, "parting_C1–O4_Å": 1.84, "bonded": "C to 1 Al and 1 Ti; H to 1 Ti; O to 1 Al"}, "after": {"eV_against_the_top_on_the_structures_mesh": -1.93, "parting_C1–O4_Å": 3.41, "bonded": "C to 2 Al and 2 Ti; H to 1 Ti; O to 1 Al"}}, "at_the_top": {"bonds_to_the_slab_Å": {"C1–Al(s)": [2.01], "C1–Ti(s)": [2.38], "H2–Ti(s)": [2.06], "O4–Al(s)": [1.86]}, "own_bonds_Å": {"C1–H2": 1.12, "C1–H3": 1.1, "O4–H5": 0.98}, "bader_charge_e": -1.32, "bader_charges_e": {"C1": -0.75, "H2": -0.0, "H3": 0.07, "O4": -1.19, "H5": 0.54}, "work_function_eV": {"clean": 4.29, "with_it": 4.05}, "d_band_centre_of_the_bonded_atoms_when_clean_eV": 1.13, "largest_move_of_a_slab_atom_Å": 0.27, "wavenumbers_cm-1": "406i 116 153 292 429 442 504 595 829 854 1004 1377 2597 3016 3570", "structure_Å": "C1 0.00 0.00 1.08; H2 0.99 -0.52 0.93; H3 0.12 0.55 2.03; O4 -0.90 -1.41 1.84; H5 -0.23 -1.97 2.27; Ti(s) 0.78 -0.46 -1.12; Al(s) -1.35 1.01 -0.01; Al(s) -1.39 -2.00 0.14"}}, "run_times": ["a search for a fragment's poses with the learned potential PET-MAD (89 atoms): 320 s on 16 vCPUs (Intel Xeon).", "a search for a step's saddles with the learned potential PET-MAD (89 atoms): 1,444 s on 16 vCPUs (Intel Xeon).", "rev-vdW-DF2 search for a saddle and its ends in our DFT code, with the learned potential PET-MAD choosing the steps, 2 runs (89 atoms): 104 to 3,448 s each on 16 vCPUs (Intel Xeon).", "rev-vdW-DF2 relaxation of a slab in our DFT code (84 atoms): 24 s on 16 vCPUs (AMD EPYC).", "rev-vdW-DF2 single point on a slab in our DFT code, with a search for lower electronic states, 3 runs (84 to 89 atoms): 22 to 755 s each on 16 vCPUs (AMD EPYC, Intel Xeon).", "r²SCAN+rVV10 single point on a slab in our DFT code, with a search for lower electronic states, 2 runs (84 to 89 atoms): 85 to 225 s each on 16 vCPUs (AMD EPYC, Intel Xeon).", "optB88-vdW single point on a slab in our DFT code, with a search for lower electronic states, 2 runs (84 to 89 atoms): 35 to 93 s each on 16 vCPUs (AMD EPYC, Intel Xeon).", "RPBE single point on a slab in our DFT code, with a search for lower electronic states, 2 runs (84 to 89 atoms): 26 to 54 s each on 16 vCPUs (AMD EPYC, Intel Xeon).", "searches for saddles and their ends with a learned potential, and not DFT (89 atoms): 18 s on one shared H100.", "rev-vdW-DF2 force constants of an adsorbate by finite differences in our DFT code (89 atoms): 524 s on 16 vCPUs (AMD EPYC)."]}